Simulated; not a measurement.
{"formula": "HgCd2Se2S", "space_group": "Cmc2_1", "property": "point defect", "of": {"defect": "N on S's site"}, "method": {"name": "r²SCAN+rVV10 supercell at one k-point, searched from several starting structures in PBEsol, corrected for its size, and set against HSE06's band edges", "program": "VASP 6.6.1, with our DFT code for the band edges and the permittivity, and pydefect 0.10.1 for the correction", "known_error": "Twenty-four acceptors' levels were 0.26 eV from measured ones on average, and mostly too deep; formation energies were 0.5 eV off for Schottky and Frenkel pairs, nearly all in halides, and a like calculation of neutral oxygen vacancies was 0.8 eV off."}, "notes": ["Charges from +1 to −1 were calculated, in a supercell of 48 atoms whose images lie 10.2 Å apart. There, at one mean-value k-point, away from Γ, VASP relaxed eight defect structures with PBEsol, and then, with r²SCAN+rVV10, the best at each charge that the defect held. A relaxation stops, often at its first step in the second functional, once it is predicted to gain under 4 meV more in the first or 8 meV in the second, and that gain is counted. One that runs out of steps may have up to 50 meV left. The size correction (after Kumagai and Oba) uses a static permittivity of 11.9 to 12.7 by axis.", "N₂ is taken as no richer than at 1000 K and 1 bar, and all else is at 0 K.", "The remaining notes are on the crystal's structure and ground state.", "Without spin–orbit coupling, a narrow gap in r²SCAN+rVV10 of a compound of Sb, Te, Hg or Tl can be too wide as well as too narrow."], "caution": "Some of these results are doubtful; see the notes after them.", "values": {"host_band_gap_eV": 1.2, "stable_charges": [0, -1], "transition_levels": [{"charges": "0/-1", "above_valence_band_eV": 0.08, "below_conduction_band_eV": 1.12, "kind": "probably a shallow acceptor"}], "formation_energy_with_fermi_level_at_valence_band_top_eV": {"0": 4.3, "-1": 4.37}, "formation_energy_with_fermi_level_in_mid_gap_eV": 3.78, "growth_for_these_energies": {"favours_the_defect": "most", "chemical_potentials_from_elements_at_0_K_eV": {"N": -1.03, "S": -0.63}, "in_equilibrium_with": ["the phases into which the crystal would decompose, in its place", "elemental Hg", "N₂ gas at 1000 K and 1 bar", "solid CdS from the Materials Project", "solid CdSe from the Materials Project", "solid HgSe from the Materials Project"]}, "unpaired_electrons": {"0": 1, "-1": 0}}, "structure": {"cell": {"a": 12.792, "b": 7.381, "c": 6.971}, "sites": [["Hg", "4a", 0, 0.1589, 0], ["Cd", "8b", 0.162, 0.328, 0.4823], ["Se", "8b", 0.166, 0.3331, 0.8616], ["S", "4a", 0, 0.1644, 0.3664]], "relaxed_in": "r²SCAN+rVV10", "starting_structure": "a calculated one from the Alexandria database"}, "ground_state": {"method": "r²SCAN+rVV10", "program": "our DFT code", "energy_above_hull_meV_per_atom": 29, "magnetic_order": "none"}, "notes_on_the_results": {"notes": ["Aligned by the mean electrostatic potential, HSE06's valence-band top lies 0.29 eV below r²SCAN+rVV10's, and its conduction-band bottom 0.26 eV above r²SCAN+rVV10's, whose gap is 0.65 eV with the supercell's settings. These values leave out spin–orbit coupling, which narrows the ground state's gap by 0.07 eV. Unless it is said below, a deep level stays put while those edges move, so its depth changes by that edge's shift.", "At a charge of 0 the hole has a wide orbital made of the band's own states, so that hole's energy is counted from the valence-band top, and moves with it from r²SCAN to HSE06.", "At a charge of −1, it has 2 Hg at 2.18 Å and 2 Cd at 2.18 Å, where S had 2 Cd at 2.53 Å and 2 Hg at 2.56 Å. At a charge of 0, with one unpaired electron, it has 2 Hg at 2.17 to 2.20 Å and 2 Cd at 2.19 Å, where S had 2 Cd at 2.53 Å and 2 Hg at 2.56 Å.", "These energies put the crystal 29 meV per atom above its competing phases of other formulas, which is within the functional's error, so it is taken as level with them, which narrows the chemical potentials' range or fixes them.", "With the Fermi level at the valence-band top, the formation energy is 4.47 eV at a charge of +1. By these runs that charge is never stable, and in a larger cell the defect may not keep it.", "The level (0/−1) is probably shallow, since nearly all of its depth is the correction for the cell's size. Only the nearest neighbours are listed, so longer bonds may be left out."]}, "run_times": {"this_property": ["Our DFT code, r²SCAN single point, 2 runs (12 atoms): 11 s (36 k-points) and 65 s (120 k-points) on 4 vCPUs.", "Our DFT code, r²SCAN single point with band energies (12 atoms, 72 k-points, bands at 84 k-points): 24 s on 16 vCPUs (AMD EPYC).", "Our DFT code, r²SCAN single point with band energies, 2 runs (12 atoms, bands at 4 k-points): 29 s (64 k-points) and 42 s (72 k-points) on 4 vCPUs.", "Our DFT code, HSE06 single point (12 atoms, 60 k-points): 2.4 min on 16 vCPUs (AMD EPYC).", "Our DFT code, r²SCAN DFPT Γ-point phonons, permittivity and Born charges with their ground state (12 atoms, 120 k-points, further k-points of its own for the field's response): 3.2 min on 16 vCPUs (AMD EPYC).", "pydefect, finite-size charge corrections, 8 runs: 2 s each on 4 vCPUs, summing to 16 s.", "Its runs, timed or not, include those on the perfect crystal, and any on an element, but not those behind its hull of competing phases."]}}